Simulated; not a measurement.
{"molecule": "MoCl(NH2)", "what": "The cross section and rate for the ionisation of amidochloromolybdenum by electrons, with its polarisability, in the gas", "formula": "H2ClMoN", "ligands": {"NH2": "amido"}, "about": "Each species is calculated as one molecule in vacuum, in its lowest form found. Molecules are chosen to fill series, and some have never been made.", "series": ["The ions of MCl(NH2), in the gas", "The ions of Mo(NH2)X, in the gas", "The ions of MoClX, in the gas", "The ions of MoOₙCl(NH2), in the gas", "The ions of MoClₙ(NH2), in the gas", "The ions of MoCl₂₋ₙ(NH2)ₙ, in the gas"], "method": {"structure": "The lowest form found of the neutral, a quintet, from starts that the learned potential OrbMol-v2 proposed. It was relaxed in ωB97X-D3(BJ), in PySCF.", "cross_section": "The binary-encounter-Bethe (BEB) model of Kim and Rudd (Phys. Rev. A 50, 3954), a formula with no fitted constant, on the binding and kinetic energies of Hartree–Fock orbitals from PySCF 2.15.1. Those are in def2-TZVP. The level with the largest share (97%) of the orbital that ωB97X-D3(BJ)'s ion lacks is moved to ωB97M-V's vertical ionisation energy, as is any that lies above that, and the others keep Hartree–Fock's energies, which are often too deep. The rates depend strongly on those levels, so they're rougher than the peak. It's the total over all the ions that a collision gives, but leaves out excitation followed by autoionisation. Orbitals of like energies are listed together. Atoms beyond Ne have that basis uncontracted, and SBKJC core potentials, after Huo and Kim (Chem. Phys. Lett. 319, 576). Ionisation from those cores is left out.", "on_G₀W₀'s_levels": "The same sum, on ωB97X-D3(BJ)'s orbitals in that basis, with their binding energies from PySCF's G₀W₀ (density-fitted, by analytic continuation), and with no level moved. Each estimates a band of the photoelectron spectrum, without spin–orbit coupling, though beyond about 20 eV a real band often breaks up into satellites. Levels that DFT puts deeper than 40 eV only keep DFT's energies, and are marked so. A level's make-up is Löwdin's, in the free atoms' orbitals. Each spin has levels of its own, which only roughly stand for the ion's multiplets.", "dipole_and_polarisability": "ωB97M-V without its VV10 term, in PySCF, with all electrons in x2c-TZVPPall and diffuse functions. The polarisability is the electronic part alone, from the dipole in small static fields."}, "checks_against_measurements": ["On 1 measured peak cross section of a transition metal's compound, BEB on Hartree–Fock's levels is off by 0.30 Å² (2.0%), but that is too few to judge. BEB on G₀W₀'s levels is off by 9.7%.", "The rates, and the cross sections away from the peak, aren't checked.", "On 23 measured first photoelectron bands of transition metals' compounds (mostly closed shells), G₀W₀ is off by a mean of 0.25 eV (2.6%) and at most 0.7 eV, which passes the limit of 5% that was set beforehand. Their deeper levels aren't checked.", "On 16 measured polarisabilities (of hydrides, halides, three metallocenes and OsO4), ωB97M-V is off by a mean of 0.31 Å³ (3.6%), which passes the limit of 6% that was set beforehand, as do its trends. It had no case like this one, so this counts as unchecked."], "vertical_ionisation_energy_eV": {"ωB97M-V": 8.02, "PBE0-D3(BJ)": 8.07, "r²SCAN-D4": 8.12, "B2GP-PLYP-D3(BJ)": 8.08, "CCSD(T)": 8.13}, "Hartree–Fock_orbitals_[binding_eV,kinetic_eV,electrons]": [[9.0, 32.3, 1, "moved to the ionisation energy"], [10.1, 44.7, 1], [10.4, 38.5, 1], [11.4, 34.3, 1], [11.6, 54.0, 1], [11.7, 22.1, 1], [11.8, 25.1, 1], [11.8, 36.9, 1], [12.4, 38.4, 1], [12.9, 29.4, 2], [13.1, 34.2, 1], [15.3, 43.1, 1], [15.7, 42.2, 1], [17.8, 35.2, 2], [28.0, 15.8, 2], [30.2, 50.5, 2], [46.3, 51.4, 1], [47.8, 50.3, 2], [53.9, 49.6, 3], [79.4, 33.2, 1], [84.4, 32.5, 1], [423.1, 601.9, 2]], "BEB_cross_section_Å²": {"10 eV": 0.225, "12 eV": 0.7, "15 eV": 2.28, "20 eV": 4.82, "30 eV": 8.0, "50 eV": 10.4, "70 eV": 10.9, "100 eV": 10.5, "200 eV": 8.33, "500 eV": 4.89, "1000 eV": 2.96}, "its_peak": {"eV": 71, "Å²": 10.9}, "BEB_rate_coefficient_for_Maxwellian_electrons_m³_per_s": {"kT = 2 eV": {"value": 4.4e-16, "with_the_methods'_highest_and_lowest_ionisation_energies": [4.2e-16, 4.4e-16]}, "kT = 3 eV": {"value": 3.1e-15, "with_the_methods'_highest_and_lowest_ionisation_energies": [3e-15, 3.1e-15]}, "kT = 5 eV": {"value": 1.8e-14, "with_the_methods'_highest_and_lowest_ionisation_energies": [1.8e-14, 1.8e-14]}, "kT = 10 eV": {"value": 8.4e-14, "with_the_methods'_highest_and_lowest_ionisation_energies": [8.3e-14, 8.4e-14]}}, "on_G₀W₀'s_levels": {"G₀W₀_levels_[binding_eV,kinetic_eV,electrons,make-up]": [[8.2, 32.3, 1, "41% Mo 4d, 39% Mo 5s"], [8.4, 50.4, 1, "69% Mo 4d, 26% Cl 3p"], [9.1, 48.8, 1, "79% Mo 4d"], [9.3, 52.9, 1, "97% Mo 4d"], [10.6, 38.6, 2, "72% N 2p"], [11.1, 23.0, 2, "92% Cl 3p"], [11.3, 26.1, 1, "79% Cl 3p"], [11.7, 27.3, 1, "72% Cl 3p, 26% Mo 4d"], [12.0, 30.2, 1, "71% Cl 3p"], [12.2, 31.8, 1, "63% Cl 3p, 20% Mo 4d"], [13.9, 42.9, 1, "62% N 2p"], [14.3, 43.1, 1, "55% N 2p, 23% Mo 4d"], [16.7, 36.0, 2, "64% N 2p, 30% H 1s"], [23.6, 15.9, 2, "92% Cl 3s"], [26.4, 51.3, 2, "62% N 2s, 29% H 1s"], [43.4, 50.8, 2, "100% Mo 4p", "DFT's"], [44.3, 49.6, 1, "97% Mo 4p", "DFT's"], [46.7, 49.9, 3, "99% Mo 4p", "DFT's"], [71.1, 33.2, 1, "98% Mo 4s", "DFT's"], [73.6, 33.0, 1, "98% Mo 4s", "DFT's"], [392.1, 601.4, 2, "100% N 1s", "DFT's"]], "BEB_cross_section_Å²": {"10 eV": 0.402, "12 eV": 1.3, "15 eV": 3.34, "20 eV": 6.25, "30 eV": 9.78, "50 eV": 12.3, "70 eV": 12.7, "100 eV": 12.1, "200 eV": 9.48, "500 eV": 5.51, "1000 eV": 3.32}, "its_peak": {"eV": 68, "Å²": 12.7}, "BEB_rate_coefficient_for_Maxwellian_electrons_m³_per_s": {"kT = 2 eV": 6.8e-16, "kT = 3 eV": 4.5e-15, "kT = 5 eV": 2.4e-14, "kT = 10 eV": 1.1e-13}, "agreement": "Its first level, at 8.21 eV, is 2% above ωB97M-V's vertical ionisation energy without its spin–orbit shift. Its peak is 17% above that on Hartree–Fock's levels, and its rate at kT = 3 eV is 45% above theirs."}, "in_ωB97M-V": {"dipole_moment_D": 3.32, "mean_polarisability_Å³": 10.7}, "atoms_in_ωB97X-D3(BJ)_Å": "Mo 0.000 0.000 0.000; Cl 1.403 0.734 -1.673; N -0.674 0.604 1.713; H -1.419 1.284 1.820; H -0.145 0.565 2.576", "run_times": ["ωB97X-D3(BJ) relaxations of a neutral species, with its vibrations, and its single points in four functionals and with spin–orbit coupling, and its ions at that structure, its Hartree–Fock orbitals and its dipole in small fields, in PySCF (5 atoms): 710 s on 4 vCPUs (Intel Xeon).", "ωB97X-D3(BJ) single points of a neutral and its cation, with the neutral's Hartree–Fock orbitals and G0W0 levels, in PySCF (5 atoms): 75 s on 4 vCPUs (Intel Xeon)."]}